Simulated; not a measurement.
{"formula": "Ag4GeSb3Te8", "space_group": "R-3m", "property": "plasma frequency and Fermi velocity", "method": {"name": "r²SCAN+rVV10", "program": "The DFT code and BoltzTraP2 26.3.1", "known_error": "In our tests on 28 metals, its plasma frequencies missed the measured ones by 13% in the median and were mostly too high, most of all in the magnets Fe and FeSn, at 1.7 and 2.6 times the measured."}, "notes": ["BoltzTraP2 interpolated the bands from 8672 irreducible k-points. The sums over the Fermi surface are at 300 K, without spin–orbit coupling. The plasma frequency is Drude's, unscreened. All electrons are taken to have one mean free path λ, which isn't calculated. Correlations that make electrons heavier are left out."], "values": {"plasma_frequency_eV": 3.51, "rms_fermi_velocity_1e5_m_per_s": 6.81, "resistivity_times_mean_free_path_1e-16_ohm_m2": 28.2, "lowest_plasma_frequency_eV": 3.29, "highest_plasma_frequency_eV": 3.61, "resistivity_times_mean_free_path_along_best_axis_1e-16_ohm_m2": 26.9, "resistivity_times_mean_free_path_along_worst_axis_1e-16_ohm_m2": 31.5}, "structure": {"cell": {"a": 8.544, "c": 20.531}, "sites": [["Ag", "3a", 0, 0, 0], ["Ag", "9e", 0.5, 0, 0], ["Ge", "3b", 0, 0, 0.5], ["Sb", "9d", 0.5, 0, 0.5], ["Te", "6c", 0, 0, 0.2545], ["Te", "18h", 0.1636, 0.8364, 0.5862]], "relaxed_in": "r²SCAN+rVV10", "starting_structure": "a calculated one from the Alexandria database"}, "ground_state": {"method": "r²SCAN+rVV10", "program": "dft", "energy_above_hull_meV_per_atom": 13, "magnetic_order": "none"}, "notes_on_the_results": {"notes": ["The plasma frequency is 3.61 eV in the ab plane and 3.29 along c, with a root mean square of 3.51. On their own k-mesh, these sums have 0.27 states per eV and atom at the Fermi level.", "The resistivity times λ is 26.9 × 10⁻¹⁶ Ω m² in the ab plane and 31.5 along c, with a harmonic mean of 28.2."]}, "run_times": {"this_property": ["r²SCAN+rVV10 single point with band energies, 26 runs (16 atoms, 5×5×5 k-mesh): from 9 s (bands at 32 k-points) to 2.7 min (bands at 753 k-points) on 16 vCPUs, summing to 30 min.", "BoltzTraP2, band interpolation and Boltzmann transport, 6 runs (16 atoms, 7 bands): from 4 s (32 irreducible k-points) to 58 s (3,009 irreducible k-points) on 4 vCPUs (AMD EPYC), summing to 87 s.", "BoltzTraP2, band interpolation and Boltzmann transport (16 atoms, 7 bands, 8,672 irreducible k-points): 5.3 min on 32 vCPUs (AMD EPYC).", "Together these used 11 vCPU-hours."]}}